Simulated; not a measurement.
{"formula": "Co2Pt4CuAu", "space_group": "P4mm", "property": "relaxed structure and formation energy", "method": {"name": "r²SCAN", "program": "our DFT code", "known_error": "On magnetic metals in our tests, it missed measured formation enthalpies by 0.08 eV per atom and volumes by 2% on average. Its competing phases and elements may have used any of our builds. Put on one zero, their energies agreed within 0.13 meV per atom in nine of ten, but about one magnetic run in fifty ended in another state."}, "notes": ["A learned potential took the relaxation's first steps, and DFT finished it. No distortion of lower symmetry was looked for, except any that an order of spins or orbitals brings, so the crystal may be unstable against one.", "The values with spin–orbit coupling rest on a further run, with no atom moved and the spins started along c. All the others leave it out. In our tests on six compounds, our DFT code and VASP differed by 0.01 eV per atom on average in the coupling's effect on the formation energy.", "The hull is built from a list of measured and predicted phases of these elements, in the same method. Most of those were relaxed by a learned potential and then loosely by DFT, which in a few left the potential's cell as it was.", "In our tests the cohesive energies of 22 transition metals missed by 0.4 eV per atom on average, and a compound carries its elements' errors in proportion.", "The states at the Fermi level are averaged over about 0.1 eV.", "A label such as Co1 counts that element's sites, in the structure's order.", "Our list of phases has no other structure of this formula, so none was compared.", "r²SCAN puts the magnetic metals Cr, Fe and Co too low in energy beside many of their compounds, so one that has been made can seem unstable, most of all where that element is among its competing phases. In our tests, the formation energies of CoSb, Co₂P, Zr₂Co, HfCo₂, FeGe, FeSi and Cr₃Si lay about 0.1 to 0.2 eV per atom above measured ones, but those of Pt's alloys with Cr or Fe (CrPt₃, FePt, FePt₃ and Fe₃Pt) lay about as far below.", "r²SCAN can give a metal moments that are too large, or that the real one lacks, and can choose the wrong order."], "caution": "Some of these results are doubtful; see the notes after them.", "structure": {"cell": {"a": 2.732, "c": 15.156}, "sites": [["Co", "1a", 0, 0, 0], ["Co", "1a", 0, 0, 0.242], ["Pt", "1b", 0.5, 0.5, 0.1205], ["Pt", "1b", 0.5, 0.5, 0.3573], ["Pt", "1b", 0.5, 0.5, 0.6449], ["Pt", "1b", 0.5, 0.5, 0.8831], ["Cu", "1a", 0, 0, 0.7622], ["Au", "1a", 0, 0, 0.5025]], "relaxed_in": "r²SCAN", "before_relaxation": {"source": "a calculated one, made by putting other elements into a structure from the Materials Project or the Crystallography Open Database and relaxing it with the learned potential PET-OMat", "space_group": "P4mm", "cell": {"a": 2.755, "c": 15.151}, "sites": [["Co", "1a", 0, 0, 0], ["Co", "1a", 0, 0, 0.2408], ["Pt", "1b", 0.5, 0.5, 0.1203], ["Pt", "1b", 0.5, 0.5, 0.3552], ["Pt", "1b", 0.5, 0.5, 0.643], ["Pt", "1b", 0.5, 0.5, 0.8846], ["Cu", "1a", 0, 0, 0.7623], ["Au", "1a", 0, 0, 0.5001]]}}, "values": {"formation_energy_eV_per_atom": -0.098, "energy_above_hull_meV_per_atom": 44, "cohesive_energy_eV_per_atom": 5.03, "band_gap_eV": 0.0, "states_at_fermi_level_per_eV_per_atom": 0.72, "unenhanced_sommerfeld_coefficient_mJ_per_K2_per_mol_of_atoms": 1.7, "density_g_per_cm3": 17.01, "volume_Å3_per_atom": 14.14, "magnetic_order": "ferromagnetic", "kind_of_order_is_decided_in_this_method": false, "net_moment_μB_per_formula_unit": 5.29, "formation_energy_with_spin_orbit_eV_per_atom": -0.087, "band_gap_with_spin_orbit_eV": 0.0, "states_at_fermi_level_with_spin_orbit_per_eV_per_atom": 0.76, "dimensions_of_bonding": 3, "is_polar": true, "nearest_neighbours_Å": {"Co–Pt": 2.61, "Pt–Cu": 2.63, "Au–Au": 2.73}, "neighbours": {"Co1 and Co2": "8 Pt at 2.61 to 2.67 Å and 4 Co at 2.73 Å [cuboctahedron]", "Pt1": "8 Co (4 at 2.66 and 4 at 2.67 Å) and 4 Pt at 2.73 Å [cuboctahedron]", "Pt2": "4 Co at 2.61 Å, 4 Pt at 2.73 Å and 4 Au at 2.93 Å [cuboctahedron]", "Pt3": "4 Cu at 2.63 Å, 4 Pt at 2.73 Å and 4 Au at 2.90 Å [cuboctahedron]", "Pt4": "4 Co at 2.62 Å, 4 Cu at 2.66 Å and 4 Pt at 2.73 Å [cuboctahedron]", "Cu": "8 Pt (4 at 2.63 and 4 at 2.66 Å) and 4 Cu at 2.73 Å [cuboctahedron]", "Au": "4 Au at 2.73 Å and 8 Pt (4 at 2.90 and 4 at 2.93 Å) [cuboctahedron]"}, "shortest_distances_of_other_pairs_Å": {"Co–Cu": 3.6, "Cu–Au": 3.94, "Co–Au": 3.95}, "lowest_mixture_of_other_formulas": [{"formula": "CoPt2Cu", "space_group": "P4/mmm", "share_of_atoms": 0.5, "formation_energy_eV_per_atom": -0.17, "structure_is_from": "Alexandria"}, {"formula": "CoPt2", "space_group": "I4/mmm", "share_of_atoms": 0.375, "formation_energy_eV_per_atom": -0.152, "structure_is_from": "Alexandria"}, {"formula": "Au", "share_of_atoms": 0.125}], "energy_above_that_mixture_meV_per_atom": 44}, "notes_on_the_results": {"notes": ["The formation energy is relative to ferromagnetic fcc Co (lower in r²SCAN than its usual form), fcc Pt, fcc Cu and fcc Au.", "The magnetic order is undecided, since the lowest states are too close to rank with confidence."]}, "run_times": {"relaxation_and_ground_state": ["Our DFT code, r²SCAN single point, 15 runs: from 9 s (8 atoms, 72 k-points, spin-polarised) to 77 s (8 atoms, 784 k-points, spin-polarised) on 4 vCPUs (AMD EPYC), summing to 11 min.", "Our DFT code, r²SCAN single point, 9 runs (spin-polarised): from 31 s (16 atoms, 200 k-points, light settings) to 51 s (32 atoms, 100 k-points, light settings) on 16 vCPUs (AMD EPYC), summing to 5.9 min.", "Our DFT code, r²SCAN relaxation, 4 runs (spin-polarised): from 16 s (8 atoms, 392 k-points, 5 steps) to 31 s (16 atoms, 196 k-points, 5 steps) on 16 vCPUs (AMD EPYC), summing to 92 s.", "Our DFT code, r²SCAN relaxation (16 atoms, 200 k-points, spin-polarised, 6 steps): 2.1 min on 16 vCPUs (AMD EPYC).", "Our DFT code, r²SCAN single point with band energies (8 atoms, 784 k-points, bands at 198 k-points, spin-polarised): 32 s on 16 vCPUs (AMD EPYC).", "Our DFT code, r²SCAN single point with density of states (8 atoms, 162 k-points, 1,296-point k-mesh for the density of states, spin-polarised): 18 s on 16 vCPUs (AMD EPYC).", "Our DFT code, r²SCAN+SOC single point with density of states (8 atoms, 162 k-points, 1,296-point k-mesh for the density of states): 35 s on 16 vCPUs (AMD EPYC).", "Together these used 3.7 vCPU-hours."]}}